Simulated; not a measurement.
{"formula": "MnNi9Sn2", "space_group": "P4/mmm", "property": "orbital make-up of the electronic states", "method": {"name": "r²SCAN, with Löwdin's projections of the states", "program": "our DFT code", "known_error": "In our tests on 61 crystals, our DFT code and VASP agreed within 0.05 eV on a centre and 1 point on a share nine times in ten, but another choice of orbitals often changes a share by 10 to 60% of itself, and typically moves a centre by 0.1 eV, or by 0.3 for an early metal's d and 0.7 for a metal's p."}, "notes": ["Our DFT code projects the states on free atoms' orbitals, made orthogonal by Löwdin's method, and our own script averages over energy, so counts and shares are approximate.", "A shell's centre is the mean energy of the middle 80% of its filled states, over all its element's atoms, and its marks are the means around their 10% and 90% points. Its count includes its share of the bonds, so a formally empty shell has one too.", "Energies are from the Fermi level, and states are counted down to −12 eV, or −17 for Sn 5s and Sn 5p. A shell may have gaps between its marks, so its centre is a mean and needn't be a level. Weight in a distant band can pull a mark far out, and the centre too.", "Densities of states are of both spins, and are converged to about 5%, except beside narrow peaks and in dips. Those at the Fermi level are averaged over about 0.1 eV, so beside a steep edge they take in its tail.", "The rest of the states lies in shells that aren't named, such as most elements' outer s, or in no orbital, as between the atoms. Most metals' empty p shells aren't projected on, so their neighbours' counts and shares take in part of that weight.", "These states are calculated without spin–orbit coupling, which would split Sn 5p.", "The remaining notes are on the crystal's structure and ground state.", "r²SCAN can give a metal moments that are too large, or that the real one lacks, and can choose the wrong order."], "caution": "The crystal's structure or ground state is in some doubt; see the notes after the results.", "structure": {"cell": {"a": 3.656, "c": 10.89}, "sites": [["Mn", "1a", 0, 0, 0], ["Ni", "1c", 0.5, 0.5, 0], ["Ni", "2e", 0, 0.5, 0.5], ["Ni", "2h", 0.5, 0.5, 0.331], ["Ni", "4i", 0, 0.5, 0.1564], ["Sn", "2g", 0, 0, 0.3274]], "relaxed_in": "r²SCAN", "starting_structure": "a calculated one from the Alexandria database"}, "values": {"filled_shells": {"Mn 3d": {"electrons_per_atom": 5.7, "centre_eV": -2.6, "lower_mark_eV": -4.5, "upper_mark_eV": -0.7}, "Ni 3d": {"electrons_per_atom": 8.9, "centre_eV": -1.94, "lower_mark_eV": -3.7, "upper_mark_eV": -0.7}, "Sn 5s": {"electrons_per_atom": 1.5, "centre_eV": -8.61, "lower_mark_eV": -10.7, "upper_mark_eV": -3.0}, "Sn 5p": {"electrons_per_atom": 3.0, "centre_eV": -4.59, "lower_mark_eV": -7.2, "upper_mark_eV": -1.9}}, "states_at_the_fermi_level_per_eV_per_atom": 0.64, "mean_states_per_eV_per_atom_in_ranges_from_the_fermi_level": {"−1.5 to 0 eV": 2.03, "−0.3 to 0 eV": 0.7, "0 to 0.3 eV": 0.5, "0 to 1.5 eV": 0.45}, "shares_at_the_fermi_level_percent": {"Ni 3d": 83, "Sn 5p": 5, "Mn 3d": 3, "Sn 5s": 1, "the rest": 8}, "states_at_the_fermi_level_per_eV_per_atom_of_its_element": {"Mn 3d": 0.22, "Ni 3d": 0.71, "Sn 5s": 0.052, "Sn 5p": 0.19}}, "ground_state": {"method": "r²SCAN", "program": "our DFT code", "energy_above_hull_meV_per_atom": 22, "magnetic_order": "ferromagnetic", "kind_of_order_is_decided_in_this_method": false}, "notes_on_the_results": {"notes": ["Within 1.5 eV of the Fermi level the density of states, per eV and atom and averaged over about 0.1 eV, is highest (3.19) at −1.15 eV. It stays above half of that from −2.98 to −0.63 eV, which reaches beyond those 1.5 eV. Within 1.5 eV of the Fermi level it is lowest (0.31) at +1.20 eV.", "The remaining notes are on the crystal's structure and ground state.", "The magnetic order is undecided, since the lowest states are too close to rank with confidence."]}, "run_times": {"this_property": ["Our DFT code, r²SCAN single point with density of states (12 atoms, 400 k-points, 1,944-point k-mesh for the density of states, spin-polarised): 67 s on 16 vCPUs (AMD EPYC)."]}}